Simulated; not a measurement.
{"formula": "TlAg2CeBr6", "space_group": "R3", "property": "relaxed structure and formation energy", "method": {"name": "r²SCAN+U (U = 1 eV on Ce)", "program": "dft", "known_error": "On oxides and halides of Ce and uranium in our tests, it missed measured formation enthalpies by 0.04 eV per atom on average."}, "notes": ["A learned potential took the relaxation's first steps, and DFT finished it. No distortion of lower symmetry was looked for, except any that an order of spins or orbitals brings, so the crystal may be unstable against one.", "The values with spin–orbit coupling rest on a further run, with no atom moved and the spins started along c. All the others leave it out.", "The hull is built from a list of measured and predicted phases of these elements, in the same method. Most of those were relaxed by a learned potential and then loosely by DFT, which in a few left the potential's cell as it was.", "The energies of the metals with a U, and of O₂, F₂ and Cl₂, each have a shift that is fitted to measured formation enthalpies.", "A label such as Ag1 counts that element's sites, in the structure's order.", "The formation energy is relative to hcp Tl, fcc Ag, Ce's fitted energy and solid Br₂.", "Our list of phases has no other structure of this formula, so none was compared.", "The electrons with a U may settle in several states, and this is the lowest that a search found in this cell. The moment on Ce is the spin alone, without the orbital moment, which opposes the spin and is usually larger.", "The formation energy isn't corrected for spin–orbit coupling.", "In our tests on UO₂, CeO₂ and CeF₃, the gap in r²SCAN+U was about 1 to 3 eV too narrow (against the measured gaps in Chen and Kaltsoyannis, J. Phys. Chem. C 126, 11426, 2022; Lukens et al., Chemical Science, 2023; and Itoh et al., Journal of Luminescence, 2009).", "r²SCAN+U can choose the wrong magnetic order, or give one to a crystal that really has none."], "caution": "Some of these results are doubtful; see the notes after them.", "values": {"formation_energy_eV_per_atom": -1.25, "energy_above_hull_meV_per_atom": 43, "band_gap_eV": 2.11, "gap_is_direct": true, "least_direct_gap_eV": 2.11, "density_g_per_cm3": 5.29, "volume_Å3_per_atom": 32.66, "magnetic_order": "ferromagnetic", "kind_of_order_is_decided_in_this_method": false, "net_moment_μB_per_formula_unit": 1.0, "band_gap_with_spin_orbit_eV": 2.04, "dimensions_of_bonding": 3, "is_polar": true, "nearest_neighbours_Å": {"Ag–Br": 2.87, "Ce–Br": 2.93, "Tl–Br": 3.24}, "neighbours": {"Tl": "6 Br (3 at 3.24 and 3 at 3.39 Å) [TlBr₆ octahedron, angles 78 to 109°]", "Ag1": "6 Br (3 at 2.88 and 3 at 2.91 Å) [AgBr₆ octahedron, angles 84 to 96°]", "Ag2": "6 Br (3 at 2.87 and 3 at 2.95 Å) [AgBr₆ octahedron, angles 82 to 98°]", "Ce": "6 Br (3 at 2.93 and 3 at 2.95 Å) [CeBr₆ octahedron, angles 82 to 99°]", "Br1": "2 Ag at 2.87 and 2.91 Å, 1 Ce at 2.95 Å and 1 Tl at 3.39 Å", "Br2": "2 Ag at 2.88 and 2.95 Å, 1 Ce at 2.93 Å and 1 Tl at 3.24 Å"}, "shortest_distances_of_other_pairs_Å": {"Ag–Ce": 3.83, "Tl–Ag": 3.91}, "lowest_mixture_of_other_formulas": [{"formula": "AgBr", "space_group": "Fm-3m", "share_of_atoms": 0.4, "formation_energy_eV_per_atom": -0.456, "structure_is_from": "the Materials Project"}, {"formula": "Tl2CeBr5", "space_group": "Pnma", "share_of_atoms": 0.4, "formation_energy_eV_per_atom": -1.652, "structure_is_from": "Alexandria"}, {"formula": "CeBr3", "space_group": "P6_3/m", "share_of_atoms": 0.2, "formation_energy_eV_per_atom": -2.246, "structure_is_from": "the Materials Project"}], "energy_above_that_mixture_meV_per_atom": 43}, "structure": {"cell": {"a": 7.452, "c": 20.375}, "sites": [["Tl", "3a", 0, 0, 0], ["Ag", "3a", 0, 0, 0.1919], ["Ag", "3a", 0, 0, 0.7062], ["Ce", "3a", 0, 0, 0.5181], ["Br", "9b", 0.0032, 0.3481, 0.4484], ["Br", "9b", 0.0766, 0.7385, 0.2781]], "relaxed_in": "r²SCAN+U (U = 1 eV on Ce)", "before_relaxation": {"source": "a calculated one from the Alexandria database", "space_group": "R3", "cell": {"a": 7.516, "c": 20.574}, "sites": [["Tl", "3a", 0, 0, 0], ["Ag", "3a", 0, 0, 0.1923], ["Ag", "3a", 0, 0, 0.706], ["Ce", "3a", 0, 0, 0.5169], ["Br", "9b", 0.0024, 0.3445, 0.4472], ["Br", "9b", 0.0749, 0.7333, 0.2758]]}}, "notes_on_the_results": {"notes": ["Through its 6 Br, Tl shares a face with 1 Ag, edges with 3 Ag, and corners with 3 Ag and 6 Ce. Through its 6 Br, Ag1 shares a face with 1 Tl, edges with 3 Ce, and corners with 3 Tl and 6 Ag (Ag–Br–Ag 133 to 152°). Through its 6 Br, Ag2 shares a face with 1 Ce, edges with 3 Tl, and corners with 6 Ag (Ag–Br–Ag 133 to 152°) and 3 Ce. Through its 6 Br, Ce shares a face with 1 Ag, edges with 3 Ag, and corners with 6 Tl and 3 Ag.", "The magnetic order is undecided, since the lowest states are too close to rank with confidence. The spins lie 7.5 Å or more apart and hardly couple, so they would be paramagnetic at all but the lowest temperatures.", "Occupations of the f shells' natural orbitals, out of 1 for each spin, with U = 1 eV on Ce: Ce, majority 1.00, 0.03 × 3, 0.01 × 3 and minority 0.02 × 3, 0.01 × 3, 0.00.", "The band gap is direct, at the zone-boundary point k = (0, 0.5, 1). Both edges of the gap belong to the majority spin. Here k is in the reciprocal axes of the conventional cell."]}, "run_times": {"relaxation_and_ground_state": ["The learned potential PET-MAD, first guess at the structure, which DFT may not use (10 atoms): 11 s on 4 vCPUs (AMD EPYC).", "r²SCAN+U single point, 8 runs: from 18 s (10 atoms, 16 k-points, spin-polarised, light settings) to 2.9 min (10 atoms, 3×3×3 k-mesh, spin-polarised) on 4 vCPUs (Intel Xeon), summing to 7.0 min.", "r²SCAN+U single point, 2 runs (20 atoms, 16 k-points, spin-polarised, light settings): 26 to 39 s each on 16 vCPUs (Intel Xeon).", "r²SCAN+U search for the lowest filling of the orbitals, 2 runs (10 atoms, 2×2×2 k-mesh, spin-polarised, light settings): 30 s to 8.6 min each on 4 vCPUs (Intel Xeon).", "r²SCAN+U relaxation, 4 runs (spin-polarised): from 44 s (10 atoms, 128 k-points, 2 steps) to 4.7 min (20 atoms, 64 k-points, 2 steps) on 16 vCPUs, summing to 8.4 min.", "r²SCAN+U single point with band energies, 2 runs (10 atoms, 128 k-points, spin-polarised): 48 s (bands at 32 k-points) and 69 s (bands at 50 k-points) on 16 vCPUs (Intel Xeon).", "r²SCAN+U single point with band energies (10 atoms, 25 k-points, bands at 11 k-points, spin-polarised): 74 s on 4 vCPUs (Intel Xeon).", "r²SCAN+U+SOC single point with band energies (10 atoms, 25 k-points, bands at 11 k-points): 56 s on 16 vCPUs (Intel Xeon).", "Together these used 4.5 vCPU-hours."]}}